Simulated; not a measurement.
{"formula": "BaSb2O6", "space_group": "P-31m", "property": "point defect", "of": {"defect": "La on Ba's site"}, "method": {"name": "HSE06 supercell at one k-point, with the atoms held where r²SCAN left them after a search in PBEsol, and corrected for its size", "program": "VASP 6.6.1, with our DFT code for the band gap and the permittivities, and pydefect 0.10.1 for the correction", "known_error": "Twenty donors' levels were 0.13 eV from measured ones on average, but the eight deeper than 0.1 eV were 0.3 off and the worst 1.2."}, "notes": ["Charges from +1 to −1 were calculated, in a supercell of 72 atoms whose images lie 10.6 Å apart. There, at one mean-value k-point, away from Γ, VASP relaxed ten defect structures with PBEsol, and then, with r²SCAN, the best at each charge that the defect held. A relaxation stops, often at its first step in the second functional, once it is predicted to gain under 4 meV more in the first or 8 meV in the second, and that gain is counted. One that runs out of steps may have up to 50 meV left. The size correction (after Kumagai and Oba) uses a static permittivity of 7.7 to 10.1 by axis.", "Only the nearest neighbours are listed, so longer bonds may be left out.", "The remaining notes are on the crystal's structure and ground state.", "The gap in r²SCAN is typically 20 to 30% too narrow, by our tests."], "caution": "Some of these results are doubtful; see the notes after them.", "values": {"host_band_gap_eV": 4.83, "stable_charges": [1, 0], "further_charges_may_be_stable": true, "transition_levels": [{"charges": "+1/0", "above_valence_band_eV": null, "below_conduction_band_eV": null}]}, "structure": {"cell": {"a": 5.323, "c": 5.808}, "sites": [["Ba", "1a", 0, 0, 0], ["Sb", "2d", "1/3", "2/3", 0.5], ["O", "6k", 0.3851, 0, 0.6928]], "relaxed_in": "r²SCAN", "starting_structure": "a measured one from the Crystallography Open Database"}, "ground_state": {"method": "r²SCAN", "program": "our DFT code", "energy_above_hull_meV_per_atom": 0, "magnetic_order": "none"}, "notes_on_the_results": {"notes": ["VASP then ran HSE06 on three of the defect's structures and on the perfect cell, with the atoms held. Those are the states that were stable in r²SCAN or might become so, with any other spin that lay lowest in PBEsol but that neither of the two could hold, and the hybrid hasn't tested any other charge. The valence-band top is the perfect cell's highest level, moved by r²SCAN's step from its k-point to the true top, and the gap of 4.8 eV is HSE06's by our DFT code. These values leave out spin–orbit coupling, which hardly changes the ground state's gap.", "As the Fermi level rises through the gap, the defect's charge goes from +1 to 0. (+1/0) isn't settled: at a charge of 0, the study in r²SCAN, with self-interaction taken out, traps its electron, and the hybrid binds it less than that study does, and by under 0.6 eV if at all, on a structure from that study. It isn't known whether the defect can turn negative.", "Counting from the valence-band top, the study from r²SCAN's energies, in the same gap, has (+1/0) at 4.50 eV. That study's energy at a charge of 0 isn't plain r²SCAN's, whose self-interaction tends to spread a carrier. The trapped electron's energy is taken from its orbital, as calculated in the same structure without that carrier. Not all of that study's levels are settled.", "At a charge of +1, it has 6 O at 2.59 Å, where Ba had 6 O at 2.72 Å.", "With self-interaction taken out, the study in r²SCAN traps an electron 0.33 eV from the conduction-band bottom, at a charge of 0. Methods can differ by half an eV or more on such a carrier, even on one structure.", "Where La has a partly filled d or f shell, its levels are less sure, since its structures and spins come from semilocal functionals, and a hybrid too can misplace such a shell. At a charge of −1 the extra electrons spread widely from each of the search's usual starting structures that settled in PBEsol, whose conduction band lies too low. So three distorted starting structures were relaxed again at a k-point where that band lies 0.69 eV higher. The lowest structure that kept those electrons localised was relaxed in r²SCAN at the usual k-point, and kept them there too.", "These further numbers aren't settled. A state at a charge of 0 isn't counted, since a carrier is bound less than in r²SCAN with its self-interaction taken out. If it is counted, then by HSE06's own states, at +1, 0 and −1, (+1/0) lies 0.35 eV inside the conduction band.", "No starting structure put a second electron into the first one's distortion, so a state with two may lie lower than any here, which would deepen its level or add one.", "HSE06 often makes so wide a gap too narrow, by a few tenths of an eV or, in the widest, by over 2 eV, so levels may lie further from one edge or both than is given, and one just inside the true gap may be missed.", "The remaining notes are on the crystal's structure and ground state.", "Learned potentials relaxed some other structures of this formula and put them higher, and DFT didn't calculate them, so one may still be lower."]}, "run_times": {"this_property": ["Our DFT code, r²SCAN single point (9 atoms, 81 k-points): 6 s on 4 vCPUs (AMD EPYC).", "Our DFT code, HSE06 single point with band energies (9 atoms, 4×4×4 k-mesh, bands at 2 k-points): 26 s on 16 vCPUs (AMD EPYC).", "Our DFT code, r²SCAN single point with band energies (9 atoms, 180 k-points, bands at 4 k-points): 10 s on 4 vCPUs (AMD EPYC).", "Our DFT code, r²SCAN DFPT Γ-point phonons, permittivity and Born charges with their ground state (9 atoms, 81 k-points, further k-points of its own for the field's response): 18 s on 16 vCPUs (AMD EPYC).", "pydefect, finite-size charge corrections, 16 runs: 2 to 4 s each on 4 vCPUs (AMD EPYC), summing to 45 s.", "Its runs, timed or not, include those on the perfect crystal, and the semilocal search for the defect's structures."]}}